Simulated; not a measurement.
{"series": "Exchange of hydroxide, oxide or water for H₂O₂, to give Ru(VI) with n × peroxide, at a net charge of 0", "what_changes": "the number of ligands, n", "about": "These values are gathered from the members' own records, and the series may have further members that aren't given here. A pair of members is compared in the methods that have both. The methods disagree on it if two put it in opposite orders, each by more than any stated margin, and it's otherwise too close to tell if one is within that margin. Signs are counted likewise. A percentage is null where the mean size is within the margin. Agreement between methods doesn't show that they're right.", "quantities": [{"quantity": "log₁₀ K of exchange, with 12 outer waters", "methods_and_checks": ["Single points in def2-TZVPD and SMD water, with any CCSD(T) in a local approximation (DLPNO) and near its basis limit, on B3LYP-D4's structures and vibrations of the lowest forms that a learned potential proposed, at 25 °C. Any CCSD(T) has ωB97M-V's outer waters. All methods share their arrangements, which scatter by about 6 kJ/mol a solute, so small differences between members may be chance. We found too few measured constants of this sort to check it. As a rough guide, this is the check of our binding constants. Against 553 binding constants that were measured, or follow from measured constants, ωB97M-V's values with 12 outer waters were 2.5 powers of ten off on average (50% of their mean size), with a mean error of +1.8."], "members": [{"member": "n = 1", "note": "[RuO(OH)₄] + H₂O₂ ⇌ [RuO(O₂)(OH)₂(H₂O)] + H₂O. For a cluster of [RuO(O₂)(OH)₂(H₂O)]: Its O₂ has a spin population of 1.0 in ωB97M-V, and so is largely a radical. The centre's oxidation state is only formal. Its record lists a doubt.", "ωB97M-V": 11.1, "PBE0-D3(BJ)": 11.2, "r²SCAN-D4": 4.5}, {"member": "n = 2", "note": "[RuO(O₂)(OH)₂(H₂O)] + H₂O₂ ⇌ [RuO(HO₂)(O₂)(OH)(H₂O)₂]. For a cluster of [RuO(O₂)(OH)₂(H₂O)]: Its O₂ has a spin population of 1.0 in ωB97M-V, and so is largely a radical. The centre's oxidation state is only formal. For a cluster of [RuO(HO₂)(O₂)(OH)(H₂O)₂]: Its O₂ has a spin population of 1.0 in ωB97M-V, and so is largely a radical. The centre's oxidation state is only formal. Its record lists a doubt.", "ωB97M-V": 1.6, "PBE0-D3(BJ)": 0.9, "r²SCAN-D4": 3.4}, {"member": "n = 3", "note": "[RuO(HO₂)(O₂)(OH)(H₂O)₂] + H₂O₂ ⇌ [RuO(HO₂)₂(O₂)(H₂O)] + 2 H₂O. For a cluster of [RuO(HO₂)(O₂)(OH)(H₂O)₂]: Its O₂ has a spin population of 1.0 in ωB97M-V, and so is largely a radical. The centre's oxidation state is only formal. For a cluster of [RuO(HO₂)₂(O₂)(H₂O)]: Its O₂ has a spin population of 1.0 in ωB97M-V, and so is largely a radical. The centre's oxidation state is only formal. Its record lists a doubt.", "ωB97M-V": 2.1, "PBE0-D3(BJ)": 6.5, "r²SCAN-D4": 5.7}], "agreement": {"margin": 0.5, "all methods": {"on_each_member's_sign": {"agree": 3, "disagree": 0}, "on_each_pair's_order": {"agree": 1, "disagree": 1, "too_close_to_tell": 1}}, "PBE0-D3(BJ) against ωB97M-V": {"on_each_member's_sign": {"agree": 3, "disagree": 0}, "on_each_pair's_order": {"agree": 2, "disagree": 0, "too_close_to_tell": 1}, "mean_difference": 1.27, "mean_absolute_difference_as_percent_of_the_mean_size": 35.1, "mean_absolute_difference_in_changes_between_members_as_percent_of_their_mean_size": 53.7}, "r²SCAN-D4 against ωB97M-V": {"on_each_member's_sign": {"agree": 3, "disagree": 0}, "on_each_pair's_order": {"agree": 1, "disagree": 1, "too_close_to_tell": 1}, "mean_difference": -0.4, "mean_absolute_difference_as_percent_of_the_mean_size": 81.1, "mean_absolute_difference_in_changes_between_members_as_percent_of_their_mean_size": 107.4}}}, {"quantity": "log₁₀ K of exchange, with no outer waters", "methods_and_checks": ["Single points in def2-TZVPD and SMD water, with any CCSD(T) in a local approximation (DLPNO) and near its basis limit, on B3LYP-D4's structures and vibrations of the lowest forms that a learned potential proposed, at 25 °C. Each species' form was chosen by ωB97M-V, allowing for outer waters, and so needn't be its lowest without them, or in another method. We found too few measured constants of this sort to check it. As a rough guide, this is the check of our binding constants. Against 553 binding constants that were measured, or follow from measured constants, ωB97M-V's values with no outer waters were 9.3 powers of ten off on average (185% of their mean size), with a mean error of +9.3."], "members": [{"member": "n = 1", "note": "[RuO(OH)₄] + H₂O₂ ⇌ [RuO(O₂)(OH)₂(H₂O)] + H₂O. For [RuO(O₂)(OH)₂(H₂O)]: Its O₂ has a spin population of 1.0 in ωB97M-V, and so is largely a radical. The centre's oxidation state is only formal. Its record lists a doubt.", "ωB97M-V": 5.0, "PBE0-D3(BJ)": 3.9, "r²SCAN-D4": -1.0, "LC-ωPBE-D3(BJ)": 7.2}, {"member": "n = 2", "note": "[RuO(O₂)(OH)₂(H₂O)] + H₂O₂ ⇌ [RuO(HO₂)(O₂)(OH)(H₂O)] + H₂O. For [RuO(O₂)(OH)₂(H₂O)]: Its O₂ has a spin population of 1.0 in ωB97M-V, and so is largely a radical. The centre's oxidation state is only formal. For [RuO(HO₂)(O₂)(OH)(H₂O)]: Its O₂ has a spin population of 1.0 in ωB97M-V, and so is largely a radical. The centre's oxidation state is only formal. Its record lists a doubt.", "ωB97M-V": 3.5, "PBE0-D3(BJ)": 4.8, "r²SCAN-D4": 7.5, "LC-ωPBE-D3(BJ)": 3.3}, {"member": "n = 3", "note": "[RuO(HO₂)(O₂)(OH)(H₂O)] + H₂O₂ ⇌ [RuO(HO₂)₂(O₂)(H₂O)] + H₂O. For [RuO(HO₂)(O₂)(OH)(H₂O)]: Its O₂ has a spin population of 1.0 in ωB97M-V, and so is largely a radical. The centre's oxidation state is only formal. For [RuO(HO₂)₂(O₂)(H₂O)]: Its O₂ has a spin population of 1.0 in ωB97M-V, and so is largely a radical. The centre's oxidation state is only formal. Its record lists a doubt.", "ωB97M-V": 0.7, "PBE0-D3(BJ)": 1.8, "r²SCAN-D4": 3.1, "LC-ωPBE-D3(BJ)": 0.6}], "agreement": {"margin": 0.5, "all methods": {"on_each_member's_sign": {"agree": 2, "disagree": 1}, "on_each_pair's_order": {"agree": 1, "disagree": 2}}, "PBE0-D3(BJ) against ωB97M-V": {"on_each_member's_sign": {"agree": 3, "disagree": 0}, "on_each_pair's_order": {"agree": 2, "disagree": 1}, "mean_difference": 0.433, "mean_absolute_difference_as_percent_of_the_mean_size": 38.0, "mean_absolute_difference_in_changes_between_members_as_percent_of_their_mean_size": 55.8}, "r²SCAN-D4 against ωB97M-V": {"on_each_member's_sign": {"agree": 2, "disagree": 1}, "on_each_pair's_order": {"agree": 1, "disagree": 2}, "mean_difference": 0.133, "mean_absolute_difference_as_percent_of_the_mean_size": 134.8, "mean_absolute_difference_in_changes_between_members_as_percent_of_their_mean_size": 232.6}, "LC-ωPBE-D3(BJ) against ωB97M-V": {"on_each_member's_sign": {"agree": 3, "disagree": 0}, "on_each_pair's_order": {"agree": 3, "disagree": 0}, "mean_difference": 0.633, "mean_absolute_difference_as_percent_of_the_mean_size": 27.2, "mean_absolute_difference_in_changes_between_members_as_percent_of_their_mean_size": 55.8}}}, {"quantity": "the product's shortest bond from the centre to that ligand, in Å", "methods_and_checks": ["B3LYP-D4 in C-PCM water, with no outer waters. Each species' form was chosen by ωB97M-V, allowing for outer waters, and so needn't be its lowest without them, or in another method."], "members": [{"member": "n = 1", "note": "In [RuO(O₂)(OH)₂(H₂O)]. For [RuO(O₂)(OH)₂(H₂O)]: Its O₂ has a spin population of 1.0 in ωB97M-V, and so is largely a radical. The centre's oxidation state is only formal.", "B3LYP-D4": 2.017}, {"member": "n = 2", "note": "In [RuO(HO₂)(O₂)(OH)(H₂O)]. For [RuO(HO₂)(O₂)(OH)(H₂O)]: Its O₂ has a spin population of 1.0 in ωB97M-V, and so is largely a radical. The centre's oxidation state is only formal.", "B3LYP-D4": 1.866}, {"member": "n = 3", "note": "In [RuO(HO₂)₂(O₂)(H₂O)]. For [RuO(HO₂)₂(O₂)(H₂O)]: Its O₂ has a spin population of 1.0 in ωB97M-V, and so is largely a radical. The centre's oxidation state is only formal.", "B3LYP-D4": 1.869}]}]}